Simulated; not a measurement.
{"series": "The Ca–In system: Hall coefficients", "what_changes": "the structure, and the share of In where the formulas differ", "about": "These values are gathered from the members' own records, and the series may have further members that aren't given here. A pair of members is compared in the methods that have both. The methods disagree on it if two put it in opposite orders, each by more than any stated margin, and it's otherwise too close to tell if one is within that margin. Signs are counted likewise. A percentage is null where the mean size is within the margin. Agreement between methods doesn't show that they're right.", "quantities": [{"quantity": "the mean weak-field Hall coefficient at 295 K, for equal mean free paths, in 1e-10 m³/C", "methods_and_checks": ["Plane-wave PAW DFT, on perfect crystals at zero pressure, some of which may really be disordered, or stable only at another pressure or temperature. The main method is r²SCAN. Every method takes the main one's 0 K lattice. The transport is semiclassical, and the scattering isn't calculated: all states are assumed to have equal paths. The mean is a third of the Hall tensor's trace, and is negative for electrons. Our Hall coefficients missed their lab check, which was fixed beforehand for equal paths. In 15 nonmagnetic compounds at room temperature, two of them silicides and none an aluminide, the main method's differed from the measured ones by a median 59%, with one sign wrong, and 5 of 14 elements' signs were wrong too. For equal times the compounds' differed by 57%, with no sign wrong. With the phonons' own scattering they differed by 39%, with no sign wrong, in the 14 that gave a value. Most of the measurements are of films or were read off figures, and three doubtful ones were left out. Other studies of three of our worst misses, which we looked for only afterwards, differ from those used by up to tenfold and lie nearer to ours, so these figures may overstate our errors up to twofold."], "members": [{"member": "Ca2In (Pnma)", "note": "In HSE06 the program warned of a possible lower state, with a gap or unpaired spins, though true metals can get that warning too. None was searched for. In r²SCAN its bands' parts of the mean Hall coefficient for equal paths nearly cancel, so unequal scattering could change even its sign. In r²SCAN the Hall tensor's terms change sharply with energy, which our row of energies may not resolve, so at 295 K it may be 10% off or more.", "r²SCAN": -4.58, "PBEsol": -5.48, "LAK": -3.22, "HSE06": -3.07, "r²SCAN with spin–orbit coupling": -3.02}, {"member": "CaIn (I4/mmm)", "note": "In HSE06 the program warned of a possible lower state, with a gap or unpaired spins, though true metals can get that warning too. None was searched for. For a field along at least one axis, the Hall coefficient's sign depends on the scattering. In r²SCAN its ρλ differs 3.3-fold between directions, so a polycrystal's Hall coefficient can lie far from this mean. In PBEsol and r²SCAN with spin–orbit coupling the Hall tensor's terms change sharply with energy, which our row of energies may not resolve, so at 295 K it may be 10% off or more.", "r²SCAN": 2.91, "PBEsol": 2.39, "LAK": 3.1, "HSE06": 3.65, "r²SCAN with spin–orbit coupling": 1.2}, {"member": "CaIn (Pm-3m)", "note": "Its lattice has imaginary harmonic phonons at 295 K in r²SCAN, of up to 1.7i meV. Whether the real crystal keeps this structure wasn't calculated. The mean Hall coefficient's sign depends on the scattering: r²SCAN's for equal paths is the opposite of that for equal times and the phonons' own scattering in PBEsol and RPBE, and so may be wrong.", "r²SCAN": 0.798, "PBEsol": 0.755, "LAK": 0.882, "HSE06": 0.812, "r²SCAN with spin–orbit coupling": 0.738}, {"member": "CaIn2 (P6_3/mmc)", "note": "The mean Hall coefficient's sign depends on the scattering: r²SCAN's for equal paths is the opposite of that for equal times, and so may be wrong. In r²SCAN its bands' parts of the mean Hall coefficient for equal paths nearly cancel, so unequal scattering could change even its sign. In r²SCAN its ρλ differs 2.2-fold between directions, so a polycrystal's Hall coefficient can lie far from this mean.", "r²SCAN": -5.93, "PBEsol": -9.85, "LAK": -4.59, "HSE06": -5.04, "r²SCAN with spin–orbit coupling": -7.12}], "agreement": {"margin": 0.05, "all methods": {"on_each_member's_sign": {"agree": 4, "disagree": 0}, "on_each_pair's_order": {"agree": 6, "disagree": 0}}, "PBEsol against r²SCAN": {"on_each_member's_sign": {"agree": 4, "disagree": 0}, "on_each_pair's_order": {"agree": 6, "disagree": 0}, "mean_difference": -1.35, "mean_absolute_difference_as_percent_of_the_mean_size": 37.9, "mean_absolute_difference_in_changes_between_members_as_percent_of_their_mean_size": 37.7}, "LAK against r²SCAN": {"on_each_member's_sign": {"agree": 4, "disagree": 0}, "on_each_pair's_order": {"agree": 6, "disagree": 0}, "mean_difference": 0.743, "mean_absolute_difference_as_percent_of_the_mean_size": 20.9, "mean_absolute_difference_in_changes_between_members_as_percent_of_their_mean_size": 15.6}, "HSE06 against r²SCAN": {"on_each_member's_sign": {"agree": 4, "disagree": 0}, "on_each_pair's_order": {"agree": 6, "disagree": 0}, "mean_difference": 0.788, "mean_absolute_difference_as_percent_of_the_mean_size": 22.2, "mean_absolute_difference_in_changes_between_members_as_percent_of_their_mean_size": 14.5}, "r²SCAN with spin–orbit coupling against r²SCAN": {"on_each_member's_sign": {"agree": 4, "disagree": 0}, "on_each_pair's_order": {"agree": 6, "disagree": 0}, "mean_difference": -0.35, "mean_absolute_difference_as_percent_of_the_mean_size": 31.8, "mean_absolute_difference_in_changes_between_members_as_percent_of_their_mean_size": 34.3}}}, {"quantity": "the mean weak-field Hall coefficient at 295 K, for equal relaxation times, in 1e-10 m³/C", "methods_and_checks": ["Plane-wave PAW DFT, on perfect crystals at zero pressure, some of which may really be disordered, or stable only at another pressure or temperature. The main method is r²SCAN. Every method takes the main one's 0 K lattice. The transport is semiclassical, and the scattering isn't calculated: all states are assumed to have equal times. The mean is a third of the Hall tensor's trace, and is negative for electrons. Our Hall coefficients missed their lab check, which was fixed beforehand for equal paths. In 15 nonmagnetic compounds at room temperature, two of them silicides and none an aluminide, the main method's differed from the measured ones by a median 59%, with one sign wrong, and 5 of 14 elements' signs were wrong too. For equal times the compounds' differed by 57%, with no sign wrong. With the phonons' own scattering they differed by 39%, with no sign wrong, in the 14 that gave a value. Most of the measurements are of films or were read off figures, and three doubtful ones were left out. Other studies of three of our worst misses, which we looked for only afterwards, differ from those used by up to tenfold and lie nearer to ours, so these figures may overstate our errors up to twofold."], "members": [{"member": "Ca2In (Pnma)", "note": "In HSE06 the program warned of a possible lower state, with a gap or unpaired spins, though true metals can get that warning too. None was searched for. In r²SCAN its bands' parts of the mean Hall coefficient for equal paths nearly cancel, so unequal scattering could change even its sign. In r²SCAN the Hall tensor's terms change sharply with energy, which our row of energies may not resolve, so at 295 K it may be 10% off or more.", "r²SCAN": -10.5, "PBEsol": -12.3, "LAK": -7.45, "HSE06": -7.83, "r²SCAN with spin–orbit coupling": -6.5}, {"member": "CaIn (I4/mmm)", "note": "In HSE06 the program warned of a possible lower state, with a gap or unpaired spins, though true metals can get that warning too. None was searched for. For a field along at least one axis, the Hall coefficient's sign depends on the scattering. In r²SCAN its ρλ differs 3.3-fold between directions, so a polycrystal's Hall coefficient can lie far from this mean. In PBEsol and r²SCAN with spin–orbit coupling the Hall tensor's terms change sharply with energy, which our row of energies may not resolve, so at 295 K it may be 10% off or more.", "r²SCAN": 0.339, "PBEsol": 0.613, "LAK": 0.178, "HSE06": 1.22, "r²SCAN with spin–orbit coupling": -0.452}, {"member": "CaIn (Pm-3m)", "note": "Its lattice has imaginary harmonic phonons at 295 K in r²SCAN, of up to 1.7i meV. Whether the real crystal keeps this structure wasn't calculated. The mean Hall coefficient's sign depends on the scattering: r²SCAN's for equal paths is the opposite of that for equal times and the phonons' own scattering in PBEsol and RPBE, and so may be wrong.", "r²SCAN": -0.304, "PBEsol": -0.025, "LAK": -0.215, "HSE06": -0.189, "r²SCAN with spin–orbit coupling": -0.173}, {"member": "CaIn2 (P6_3/mmc)", "note": "The mean Hall coefficient's sign depends on the scattering: r²SCAN's for equal paths is the opposite of that for equal times, and so may be wrong. In r²SCAN its bands' parts of the mean Hall coefficient for equal paths nearly cancel, so unequal scattering could change even its sign. In r²SCAN its ρλ differs 2.2-fold between directions, so a polycrystal's Hall coefficient can lie far from this mean.", "r²SCAN": 41.8, "PBEsol": 17.6, "LAK": 41.1, "HSE06": 35.7, "r²SCAN with spin–orbit coupling": 32.2}], "agreement": {"margin": 0.05, "all methods": {"on_each_member's_sign": {"agree": 2, "disagree": 1, "too_close_to_tell": 1}, "on_each_pair's_order": {"agree": 5, "disagree": 1}}, "PBEsol against r²SCAN": {"on_each_member's_sign": {"agree": 3, "disagree": 0, "too_close_to_tell": 1}, "on_each_pair's_order": {"agree": 6, "disagree": 0}, "mean_difference": -6.36, "mean_absolute_difference_as_percent_of_the_mean_size": 50.2, "mean_absolute_difference_in_changes_between_members_as_percent_of_their_mean_size": 47.9}, "LAK against r²SCAN": {"on_each_member's_sign": {"agree": 4, "disagree": 0}, "on_each_pair's_order": {"agree": 6, "disagree": 0}, "mean_difference": 0.57, "mean_absolute_difference_as_percent_of_the_mean_size": 7.6, "mean_absolute_difference_in_changes_between_members_as_percent_of_their_mean_size": 7.3}, "HSE06 against r²SCAN": {"on_each_member's_sign": {"agree": 4, "disagree": 0}, "on_each_pair's_order": {"agree": 6, "disagree": 0}, "mean_difference": -0.608, "mean_absolute_difference_as_percent_of_the_mean_size": 18.4, "mean_absolute_difference_in_changes_between_members_as_percent_of_their_mean_size": 17.2}, "r²SCAN with spin–orbit coupling against r²SCAN": {"on_each_member's_sign": {"agree": 3, "disagree": 1}, "on_each_pair's_order": {"agree": 5, "disagree": 1}, "mean_difference": -1.56, "mean_absolute_difference_as_percent_of_the_mean_size": 27.4, "mean_absolute_difference_in_changes_between_members_as_percent_of_their_mean_size": 26.5}}}, {"quantity": "the transverse magnetoresistance at 295 K, in 10 T and for a path of 10 nm, in %", "methods_and_checks": ["Plane-wave PAW DFT, on perfect crystals at zero pressure, some of which may really be disordered, or stable only at another pressure or temperature. The main method is r²SCAN. Every method takes the main one's 0 K lattice. The transport is semiclassical, and the scattering isn't calculated: all states are assumed to have equal paths. It's a mean over three axes at right angles, and has no lab check."], "members": [{"member": "Ca2In (Pnma)", "note": "In HSE06 the program warned of a possible lower state, with a gap or unpaired spins, though true metals can get that warning too. None was searched for.", "r²SCAN": 3.5, "PBEsol": 3.6, "LAK": 3.5, "HSE06": 3.5, "r²SCAN with spin–orbit coupling": 4.1}, {"member": "CaIn (I4/mmm)", "note": "In HSE06 the program warned of a possible lower state, with a gap or unpaired spins, though true metals can get that warning too. None was searched for.", "r²SCAN": 1.6, "PBEsol": 2.0, "LAK": 1.4, "HSE06": 1.5, "r²SCAN with spin–orbit coupling": 1.4}, {"member": "CaIn (Pm-3m)", "note": "Its lattice has imaginary harmonic phonons at 295 K in r²SCAN, of up to 1.7i meV. Whether the real crystal keeps this structure wasn't calculated.", "r²SCAN": 1.3, "PBEsol": 1.5, "LAK": 1.2, "HSE06": 1.3, "r²SCAN with spin–orbit coupling": 1.1}, {"member": "CaIn2 (P6_3/mmc)", "r²SCAN": 1.7, "PBEsol": 2.2, "LAK": 1.6, "HSE06": 1.7, "r²SCAN with spin–orbit coupling": 1.6}], "agreement": {"margin": 0.01, "all methods": {"on_each_member's_sign": {"agree": 4, "disagree": 0}, "on_each_pair's_order": {"agree": 6, "disagree": 0}}, "PBEsol against r²SCAN": {"on_each_member's_sign": {"agree": 4, "disagree": 0}, "on_each_pair's_order": {"agree": 6, "disagree": 0}, "mean_difference": 0.3, "mean_absolute_difference_as_percent_of_the_mean_size": 14.8, "mean_absolute_difference_in_changes_between_members_as_percent_of_their_mean_size": 20.9}, "LAK against r²SCAN": {"on_each_member's_sign": {"agree": 4, "disagree": 0}, "on_each_pair's_order": {"agree": 6, "disagree": 0}, "mean_difference": -0.1, "mean_absolute_difference_as_percent_of_the_mean_size": 4.9, "mean_absolute_difference_in_changes_between_members_as_percent_of_their_mean_size": 9.0}, "HSE06 against r²SCAN": {"on_each_member's_sign": {"agree": 4, "disagree": 0}, "on_each_pair's_order": {"agree": 6, "disagree": 0}, "mean_difference": -0.025, "mean_absolute_difference_as_percent_of_the_mean_size": 1.2, "mean_absolute_difference_in_changes_between_members_as_percent_of_their_mean_size": 4.5}, "r²SCAN with spin–orbit coupling against r²SCAN": {"on_each_member's_sign": {"agree": 4, "disagree": 0}, "on_each_pair's_order": {"agree": 6, "disagree": 0}, "mean_difference": 0.025, "mean_absolute_difference_as_percent_of_the_mean_size": 13.6, "mean_absolute_difference_in_changes_between_members_as_percent_of_their_mean_size": 37.3}}}]}